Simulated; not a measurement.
{"formula": "La3TlC", "space_group": "Pm-3m", "property": "electron–phonon coupling and superconductivity", "method": {"name": "An attempt at harmonic phonons and their coupling to the electrons by linear response in r²SCAN, without spin–orbit coupling", "program": "dft", "known_error": "In our tests, several metals that have been made had an imaginary phonon in PBEsol, and of the 48 that didn't, three had one in r²SCAN."}, "structure": {"cell": {"a": 5.244}, "sites": [["La", "3c", 0, 0.5, 0.5], ["Tl", "1a", 0, 0, 0], ["C", "1b", 0.5, 0.5, 0.5]], "relaxed_in": "r²SCAN", "starting_structure": "a calculated one from the Materials Project"}, "values": {"electron_phonon_coupling_lambda": null, "superconducting_temperature_K": null}, "ground_state": {"method": "r²SCAN", "program": "dft", "energy_above_hull_meV_per_atom": 0, "magnetic_order": "none"}, "notes_on_the_results": {"notes": ["No value is given. In r²SCAN it has an imaginary harmonic phonon, of 25.5i meV at Γ. The crystal may distort, or be held by its atoms' own motion, or the functional may be wrong. Over the three modes of that frequency, C has 100% of the atoms' mean square displacement. Of the mean square motion between C and its nearest neighbours (La), 36% is along the bonds and the rest across them. Spin–orbit coupling is left out, which may matter with Tl."]}, "run_times": {"this_property": ["r²SCAN single point, 2 runs (5 atoms): 6 s (54 k-points) and 8 s (686 k-points) on 4 vCPUs (AMD EPYC).", "r²SCAN relaxation (5 atoms, 256 k-points, 2 steps): 7 s on 4 vCPUs (AMD EPYC).", "r²SCAN DFPT electron–phonon coupling with its ground state, Boltzmann resistivity and Eliashberg equations, stopped early after an imaginary phonon (5 atoms, 6×6×6 k-mesh, 3×3×3 q-mesh): 56 s on 16 vCPUs (AMD EPYC).", "Together these used 16 vCPU-minutes."]}}